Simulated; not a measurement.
{"series": "A metal's adatom takes a ligand from the terrace and desorbs (the metal and its face: Al on RuAl(110); the element that it takes: Cl; the atoms of that element that it already has: 2; its other ligands, which are O atoms: 0)", "what_changes": "the atoms of that element on the cell's terrace", "about": "These values are gathered from the members' own records, and the series may have further members that aren't given here. A pair of members is compared in the methods that have both. The methods disagree on it if two put it in opposite orders, each by more than any stated margin, and it's otherwise too close to tell if one is within that margin. Signs are counted likewise. A percentage is null where the mean size is within the margin. Agreement between methods doesn't show that they're right.", "quantities": [{"quantity": "the barrier to the ligand's uptake, from the lowest earlier minimum, in eV", "methods_and_checks": ["Plane-wave PAW DFT on slabs in the DFT code, with no zero-point terms. A learned potential proposed the structures, r²SCAN+rVV10 converged them, and any other method is a single point on those. This sort of step hasn't been checked against measurements. In a related check of 14 measured bonds of H, O, Cl and I atoms to metals, r²SCAN+rVV10 overbound by a mean 12% (28% in the four with a halogen), where RPBE erred by 5%. RPBE has no dispersion term, so can put a state that dispersion binds, as it does a large adsorbed molecule, far too high. The methods' agreement is therefore also counted without it. Each member's path starts from just one arrangement. So a difference of several tenths of an eV, or as much as a barrier itself, may only reflect the side from which the ligand comes, or a missed path."], "members": [{"member": "1", "note": "Its own record lists a doubt.", "r²SCAN+rVV10": 0.21, "rev-vdW-DF2": 0.25, "RPBE": 0.26}, {"member": "4", "note": "Its own record lists a doubt. Its path ends 0.22 eV above the lowest adsorbed product found.", "r²SCAN+rVV10": 0.28, "rev-vdW-DF2": 0.27, "RPBE": 0.24}, {"member": "6", "note": "Its own record lists a doubt.", "r²SCAN+rVV10": 0.22, "rev-vdW-DF2": 0.14, "RPBE": 0.07}], "agreement": {"margin": 0.03, "all methods but RPBE": {"on_each_member's_sign": {"agree": 3, "disagree": 0}, "on_each_pair's_order": {"agree": 1, "disagree": 0, "too_close_to_tell": 2}}, "all methods": {"on_each_member's_sign": {"agree": 3, "disagree": 0}, "on_each_pair's_order": {"agree": 1, "disagree": 0, "too_close_to_tell": 2}}, "rev-vdW-DF2 against r²SCAN+rVV10": {"on_each_member's_sign": {"agree": 3, "disagree": 0}, "on_each_pair's_order": {"agree": 1, "disagree": 0, "too_close_to_tell": 2}, "mean_difference": -0.0167, "mean_absolute_difference_as_percent_of_the_mean_size": 18.3, "mean_absolute_difference_in_changes_between_members_as_percent_of_their_mean_size": 171.4}, "RPBE against r²SCAN+rVV10": {"on_each_member's_sign": {"agree": 3, "disagree": 0}, "on_each_pair's_order": {"agree": 1, "disagree": 0, "too_close_to_tell": 2}, "mean_difference": -0.0467, "mean_absolute_difference_as_percent_of_the_mean_size": 33.8, "mean_absolute_difference_in_changes_between_members_as_percent_of_their_mean_size": 285.7}}}, {"quantity": "the reaction energy of the ligand's uptake, to the lowest adsorbed product found, in eV", "methods_and_checks": ["Plane-wave PAW DFT on slabs in the DFT code, with no zero-point terms. A learned potential proposed the structures, r²SCAN+rVV10 converged them, and any other method is a single point on those. This sort of step hasn't been checked against measurements. In a related check of 14 measured bonds of H, O, Cl and I atoms to metals, r²SCAN+rVV10 overbound by a mean 12% (28% in the four with a halogen), where RPBE erred by 5%. RPBE has no dispersion term, so can put a state that dispersion binds, as it does a large adsorbed molecule, far too high. The methods' agreement is therefore also counted without it."], "members": [{"member": "1", "note": "Its own record lists a doubt.", "r²SCAN+rVV10": 0.11, "rev-vdW-DF2": 0.14, "RPBE": 0.08}, {"member": "4", "note": "Its own record lists a doubt.", "r²SCAN+rVV10": -0.07, "rev-vdW-DF2": -0.09, "RPBE": -0.14}, {"member": "6", "note": "Its own record lists a doubt. r²SCAN+rVV10 chose that product, and in RPBE the path's end is lower.", "r²SCAN+rVV10": 0.14, "rev-vdW-DF2": 0.1, "RPBE": 0.08}], "agreement": {"margin": 0.03, "all methods but RPBE": {"on_each_member's_sign": {"agree": 3, "disagree": 0}, "on_each_pair's_order": {"agree": 2, "disagree": 0, "too_close_to_tell": 1}}, "all methods": {"on_each_member's_sign": {"agree": 3, "disagree": 0}, "on_each_pair's_order": {"agree": 2, "disagree": 0, "too_close_to_tell": 1}}, "rev-vdW-DF2 against r²SCAN+rVV10": {"on_each_member's_sign": {"agree": 3, "disagree": 0}, "on_each_pair's_order": {"agree": 2, "disagree": 0, "too_close_to_tell": 1}, "mean_difference": -0.01, "mean_absolute_difference_as_percent_of_the_mean_size": 28.1, "mean_absolute_difference_in_changes_between_members_as_percent_of_their_mean_size": 33.3}, "RPBE against r²SCAN+rVV10": {"on_each_member's_sign": {"agree": 3, "disagree": 0}, "on_each_pair's_order": {"agree": 2, "disagree": 0, "too_close_to_tell": 1}, "mean_difference": -0.0533, "mean_absolute_difference_as_percent_of_the_mean_size": 50.0, "mean_absolute_difference_in_changes_between_members_as_percent_of_their_mean_size": 19.0}}}, {"quantity": "the desorption energy of the lowest adsorbed product found, in eV", "methods_and_checks": ["Plane-wave PAW DFT on slabs in the DFT code, with no zero-point terms. A learned potential proposed the structures, r²SCAN+rVV10 converged them, and any other method is a single point on those. This sort of step hasn't been checked against measurements. In a related check of 14 measured bonds of H, O, Cl and I atoms to metals, r²SCAN+rVV10 overbound by a mean 12% (28% in the four with a halogen), where RPBE erred by 5%. RPBE has no dispersion term, so can put a state that dispersion binds, as it does a large adsorbed molecule, far too high. The methods' agreement is therefore also counted without it."], "members": [{"member": "1", "note": "Its own record lists a doubt.", "r²SCAN+rVV10": 2.55, "rev-vdW-DF2": 2.26, "RPBE": 1.15}, {"member": "4", "note": "Its own record lists a doubt.", "r²SCAN+rVV10": 2.59, "rev-vdW-DF2": 2.37, "RPBE": 1.08}, {"member": "6", "note": "Its own record lists a doubt. r²SCAN+rVV10 chose that product, and in RPBE the path's end is lower.", "r²SCAN+rVV10": 2.32, "rev-vdW-DF2": 2.0}]}, {"quantity": "the reaction energy, to the product in the gas, in eV", "methods_and_checks": ["Plane-wave PAW DFT on slabs in the DFT code, with no zero-point terms. A learned potential proposed the structures, r²SCAN+rVV10 converged them, and any other method is a single point on those. This sort of step hasn't been checked against measurements. In a related check of 14 measured bonds of H, O, Cl and I atoms to metals, r²SCAN+rVV10 overbound by a mean 12% (28% in the four with a halogen), where RPBE erred by 5%. RPBE has no dispersion term, so can put a state that dispersion binds, as it does a large adsorbed molecule, far too high. The methods' agreement is therefore also counted without it."], "members": [{"member": "1", "note": "Its own record lists a doubt.", "r²SCAN+rVV10": 2.67, "rev-vdW-DF2": 2.4, "RPBE": 1.23}, {"member": "4", "note": "Its own record lists a doubt.", "r²SCAN+rVV10": 2.51, "rev-vdW-DF2": 2.28, "RPBE": 0.94}, {"member": "6", "note": "Its own record lists a doubt.", "r²SCAN+rVV10": 2.46, "rev-vdW-DF2": 2.11, "RPBE": 0.65}], "agreement": {"margin": 0.03, "all methods but RPBE": {"on_each_member's_sign": {"agree": 3, "disagree": 0}, "on_each_pair's_order": {"agree": 3, "disagree": 0}}, "all methods": {"on_each_member's_sign": {"agree": 3, "disagree": 0}, "on_each_pair's_order": {"agree": 3, "disagree": 0}}, "rev-vdW-DF2 against r²SCAN+rVV10": {"on_each_member's_sign": {"agree": 3, "disagree": 0}, "on_each_pair's_order": {"agree": 3, "disagree": 0}, "mean_difference": -0.283, "mean_absolute_difference_as_percent_of_the_mean_size": 11.1, "mean_absolute_difference_in_changes_between_members_as_percent_of_their_mean_size": 57.1}, "RPBE against r²SCAN+rVV10": {"on_each_member's_sign": {"agree": 3, "disagree": 0}, "on_each_pair's_order": {"agree": 3, "disagree": 0}, "mean_difference": -1.61, "mean_absolute_difference_as_percent_of_the_mean_size": 63.1, "mean_absolute_difference_in_changes_between_members_as_percent_of_their_mean_size": 176.2}}}]}